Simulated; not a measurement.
{"property": "capture of carriers at a defect's level", "host": "4H-SiC", "formula": "SiC", "space_group": "P6_3mc", "defect": "Ti on a site of Si next to an interstitial N", "symbol": "Ti_Si–N_i", "level": "(0/-1)", "lies_on": "the quasi-cubic site of Si", "method": "Every value is calculated by DFT, and not measured, in our plane-wave PAW DFT code. Each is under its method's name: the screened hybrid HSE06; DD-r²SCAN, which is r²SCAN with a share of 1/ε∞ = 0.151 of unscreened exact exchange; the middle-range hybrid HISS; or plain r²SCAN, whose gap is too narrow. The cell has 160 sites, on r²SCAN's lattice, with a shifted 2×2×2 k-mesh and smooth cutoffs centred on 480 eV (HSE06 and HISS) and 510 eV (DD-r²SCAN and r²SCAN). Each charge's start came from a search of many sites, shapes and spins in r²SCAN and HSE06, on an earlier build. HSE06 relaxed those starts. To find two states that a downhill path joins, one charge's structure is then given the other charge and relaxed. Each method relaxed both states at those spins, and followed each along the line through the minima, with closed shells kept unpolarised. Lower electronic states were searched for at both minima's structures, and not at the other points. The points take a looser SCF tolerance than the default, which moved a test's energy by under 0.2 meV. Where the carrier leaves its orbital on the defect, the difference of the two curves is extended as a straight line. Levels have Kumagai and Oba's correction (Phys. Rev. B 89, 195205), and count from that method's own band edges. The ions beyond the cell are added, as a second vibration that a point charge displaces, to the relaxation energies, Huang–Rhys factors, light, barriers and cross-sections. Cross-sections follow Alkauskas, Yan and Van de Walle (Phys. Rev. B 90, 075202), on each method's anharmonic curves. All take HSE06's electron–phonon coupling with the bands within 26 meV of the edge, uncorrected for the cell's charge, and a point charge's Sommerfeld factor at HSE06's harmonic mean mass. That analysis is by our own code. There is no spin–orbit coupling, dispersion term, vibrational entropy or narrowing of the gap by vibrations.", "lab_check": {"result": "This kind missed most of the marks that were set before it was compared with measurements. Only its levels passed. The figures are HSE06's, mostly for Si, Ge and GaN, and no gate oxide or silicon nitride was checked.", "levels": "Passed in HSE06 and DD-r²SCAN, and missed in the other two. 55 of 57 were found, and missed by 0.13 eV on average (10% of the gap), and by up to 0.67. DD-r²SCAN's missed by 0.13, HISS's by 0.18 and r²SCAN's by 0.28. Differences within a host missed by 0.14 eV, which is 90% of their mean size, though those over 0.2 eV had the right sign in 93% of pairs. The only three in oxides (Ga₂O₃ and ZnO) were all about 0.4 eV too shallow (34 to 71% of their depth). HSE06's gaps of GaN and AlN are 8% too narrow, and the other hybrids' 5 to 16% too wide. Oxides' gaps may be further off.", "relaxation_energies": "Missed. 20 were too large by 0.17 eV on average (53% of the measured mean), as an offset and not a factor, and the other hybrids' were larger still. In GaN about 0.07 eV of that comes from how the measured ones are defined. Changes within a host were good to 28%, and those over 0.1 eV had the right sign in 96% of pairs. Ten phonon energies were 37% too low, largely as they leave out the ions beyond the cell.", "light": "Missed. All 16 energies were too low, by 0.45 eV on average (17%; DD-r²SCAN's missed by 12% and HISS's by 11%) and by up to 1.3 in ZnO, though changes over 0.2 eV within a host all had the right sign. Ten widths in GaN were within 11% on average, but their order was unreliable.", "cross_sections": "Missed badly. 30 of 44 got a value. The 16 that release under three times their relaxation energy were off by a median factor of 10, and by up to 10⁵. The other 14 were off by a median factor of about 6,000, and by up to 10¹⁰ or more, nearly all too low, as were all 7 at attractive centres.", "barriers": "Missed. The cross-sections' own had a value for only 11, which missed by 0.02 eV on average, or as much as their size. Of the 16 classical barriers on the curves, 8 were under 0.1 eV, and the rest were 0.12 to 2.3 eV. So a high barrier or a small cross-section here doesn't show that the real capture is slow."}, "known_error": "A random sample, of 69 levels of 25 defects, was repeated in HSE06 in a cell about twice as large, at one k-point. In gaps over 2 eV the levels moved by 0.3% of the gap on average, the relaxation energies by 1.5% of their mean and the barriers by 5% of theirs. In narrower gaps those were 1.3%, 7% and 27%, the last mostly in a few cases. Cross-sections typically moved under twofold, but at worst by over 10⁵ (in Ge). By the later, fuller set of those repeats, about one in nine distances between the minima, and one in seven Huang–Rhys factors, moved by 10% or more. Searching 26 crossings in all coordinates changed their barriers by about 20% of their mean, and lowered 5 by over 0.1 eV. In a small cell, VASP's HSE06 repeated 172 sums of the two relaxation energies to 0.3% of their mean in the wider gaps, and to 0.5% in the narrower. In one more it ended in another electronic state, and was 55% higher. A barrier that rests on an extended curve is rough. Searching 61 defects again, with three times the random moves, found a lower state at 7 of their 183 stable charges (4%).", "definitions": "Q is the mass-weighted distance along the straight line from the higher charge's minimum (x = 0) to the lower's (x = 1). A charge's relaxation energy is its energy at the other's structure above its own minimum. Its phonon energy is from the cell's curvature along Q about that minimum, and its Huang–Rhys factor counts the phonons in its relaxation. A barrier on the curves is the least classical energy at which the two states meet, with the carrier at its band's edge. Tunnelling or a crossing off the line can make a real activation energy far lower, and a repulsive centre's field adds to it. Marcus's is (released − λ)²/4λ, for the mean relaxation energy λ, where the two are within twofold. A capture is inverted if it releases more than the final charge's relaxation energy. Light's energies are vertical ones, between the level and that band's edge. They're given where they lie in the gap and both charges keep the carrier on the defect, and don't show that it glows. A width is at half height, for a Gaussian. It takes one vibration along the line for all those in the cell, and so is narrower than they would give wherever soft and stiff ones both take part. A cross-section is for direct capture by many phonons alone, into one final structure, and is the coefficient over √(3kT/m), with the density-of-states mass. It leaves out capture through excited or hydrogen-like states, other vibrations, Auger capture and light, so a real one can be far larger. The carrier is taken to be in its band, though many oxides trap holes by themselves. A host's atom between the sites, with an empty site beside it, has sometimes just swung aside by about 1 Å, with its bonds whole. A small v is a vacancy.", "notes_with_values_in_HSE06_unless_they_name_another_method": ["Some of these results are doubtful; see the notes after them."], "band_gap_eV": {"HSE06": 3.14, "DD-r²SCAN": 3.5, "HISS": 3.68, "r²SCAN": 2.61}, "level_above_valence_band_eV": {"HSE06": 1.18, "DD-r²SCAN": 1.34, "HISS": 1.43, "r²SCAN": 0.85}, "distance_between_the_minima_u½Å": {"HSE06": 0.79, "DD-r²SCAN": 0.75, "HISS": 0.77, "r²SCAN": 0.82}, "longest_move_of_an_atom_Å": {"HSE06": 0.09, "DD-r²SCAN": 0.07, "HISS": 0.07, "r²SCAN": 0.12}, "part_of_each_relaxation_energy_from_ions_beyond_the_cell_eV": 0.09, "states": [{"charge": 0, "net_spin_μB": 1, "structure_in_HSE06": "One Ti lies on a 4-fold site of Si, with 1 N at 1.90 Å and 4 C at 2.01 to 2.05 Å. One N lies 0.80 Å from a 4-fold site of C, with 1 C at 1.32 Å, 1 Si at 1.67 Å and 1 Ti at 1.90 Å. Those two atoms are 1.90 Å apart. Of the host's other atoms, these have drawn apart: Si–C from 1.90 to 2.79 Å.", "relaxation_energy_eV": {"HSE06": 0.47, "DD-r²SCAN": 0.48, "HISS": 0.53, "r²SCAN": 0.42}, "phonon_energy_meV": {"HSE06": 70, "DD-r²SCAN": 75, "HISS": 78, "r²SCAN": 63}, "Huang_Rhys_factor": {"HSE06": 6.2, "DD-r²SCAN": 5.9, "HISS": 6.4, "r²SCAN": 6.0}}, {"charge": -1, "net_spin_μB": 0, "structure_in_HSE06": "One Ti lies on a 4-fold site of Si, with 1 N at 1.82 Å and 4 C at 2.02 to 2.09 Å. One N lies 0.85 Å from a 4-fold site of C, with 1 C at 1.38 Å, 1 Si at 1.63 Å and 1 Ti at 1.82 Å. Those two atoms are 1.82 Å apart. Of the host's other atoms, these have drawn apart: Si–C from 1.90 to 2.75 Å.", "relaxation_energy_eV": {"HSE06": 0.49, "DD-r²SCAN": 0.49, "HISS": 0.53, "r²SCAN": 0.45}, "phonon_energy_meV": {"HSE06": 75, "DD-r²SCAN": 79, "HISS": 82, "r²SCAN": 70}, "Huang_Rhys_factor": {"HSE06": 6.0, "DD-r²SCAN": 5.7, "HISS": 6.2, "r²SCAN": 6.0}}], "electron_capture": {"reaction": "Ti_Si–N_i(0) + e⁻ → Ti_Si–N_i(-1)", "centre": "neutral", "energy_released_eV": {"HSE06": 1.96, "DD-r²SCAN": 2.17, "HISS": 2.25, "r²SCAN": 1.75}, "barrier_rests_on_an_extended_curve_in": "r²SCAN", "Marcus's_barrier_eV": {"HSE06": 1.14, "DD-r²SCAN": 1.46, "HISS": 1.39, "r²SCAN": 0.99}, "emitted_light_eV": {"HSE06": 1.47, "DD-r²SCAN": 1.68, "HISS": 1.72, "r²SCAN": 1.3}, "its_width_at_0_K_eV": {"HSE06": 0.46, "DD-r²SCAN": 0.47, "HISS": 0.5, "r²SCAN": 0.44}, "absorbed_light_that_frees_the_carrier_eV": {"HSE06": 2.43, "DD-r²SCAN": 2.65, "HISS": 2.79, "r²SCAN": 2.17}, "doubts_on_the_cross_section": "In HSE06 the capture releases over three times its relaxation energy, where one vibration gives far too little, and other routes usually take over.", "direct_multiphonon_cross_section_at_300_K_cm²": {"HSE06": 4.3e-21, "DD-r²SCAN": 1.8e-22, "HISS": 2.3e-22, "r²SCAN": 3.4e-20}, "its_range_among_the_hybrids_in_decades": 1.4, "in_HSE06": {"coupling_eV_per_u½Å": 0.076, "coupling_taken_at": "Ti_Si–N_i(-1)", "Sommerfeld_factor_at_300_K": 1.0, "coefficient_at_300_K_cm³_per_s": 8.6e-14, "cross_section_cm²": {"150 K": 3.3e-21, "450 K": 1.1e-20}, "its_activation_energy_near_300_K_eV": 0.04}}, "hole_capture": {"reaction": "Ti_Si–N_i(-1) + h⁺ → Ti_Si–N_i(0)", "centre": "attractive", "energy_released_eV": {"HSE06": 1.18, "DD-r²SCAN": 1.34, "HISS": 1.43, "r²SCAN": 0.85}, "barrier_rests_on_an_extended_curve_in": "HSE06, DD-r²SCAN, HISS and r²SCAN", "Marcus's_barrier_eV": {"HSE06": 0.26, "DD-r²SCAN": 0.38, "HISS": 0.37, "r²SCAN": 0.1}, "emitted_light_eV": {"HSE06": 0.71, "DD-r²SCAN": 0.86, "HISS": 0.89, "r²SCAN": 0.44}, "its_width_at_0_K_eV": {"HSE06": 0.46, "DD-r²SCAN": 0.48, "HISS": 0.51}, "absorbed_light_that_frees_the_carrier_eV": {"HSE06": 1.67, "DD-r²SCAN": 1.82, "HISS": 1.96, "r²SCAN": 1.31}, "doubts_on_the_cross_section": "An attractive centre often captures much faster through its hydrogen-like states.", "direct_multiphonon_cross_section_at_300_K_cm²": {"HSE06": 6.6e-16, "DD-r²SCAN": 1.7e-16, "HISS": 1.9e-16, "r²SCAN": 5.7e-15}, "its_range_among_the_hybrids_in_decades": 0.6, "in_HSE06": {"coupling_eV_per_u½Å": 0.032, "coupling_taken_at": "Ti_Si–N_i(0)", "Sommerfeld_factor_at_300_K": 13.0, "coefficient_at_300_K_cm³_per_s": 6.1e-09, "cross_section_cm²": {"150 K": 1.1e-15, "450 K": 6.4e-16}, "its_activation_energy_near_300_K_eV": -0.01}}, "agreement_between_methods": {"the_level_lies": {"in the gap's lower half": "HSE06, DD-r²SCAN, HISS and r²SCAN"}, "the_lower_barrier_on_the_curves_is": {"the hole's": "HSE06, DD-r²SCAN, HISS and r²SCAN"}, "the_electron's_capture_is": {"inverted": "HSE06, DD-r²SCAN, HISS and r²SCAN"}, "the_hole's_capture_is": {"inverted": "HSE06, DD-r²SCAN, HISS and r²SCAN"}, "range_of_λ_among_the_hybrids_as_percent_of_its_mean": 11}, "atoms_in_HSE06": {"orbital_that_takes_the_carrier": "By Löwdin's projections at x = 0.5 and one k-point, which can make like atoms differ, it has 39% on N1 (mostly p), 15% on C1 (mostly p), 6% on Si2 (mostly p), 5% on Si3 (mostly p) and 5% on Ti1 (mostly d), and 5% on the half of the atoms that is furthest from the defect.", "bonds_and_near_distances_that_change_most_Å_from_0_to_-1": ["Ti1–N1 1.905 → 1.818", "Si2–C1 1.857 → 1.792", "C1–N1 1.322 → 1.376", "C4–Ti1 2.052 → 2.095", "Si1–N1 1.668 → 1.626", "C1–Si3 1.833 → 1.792"], "columns": "atom | place at x = 0, in Å from the defect's middle | move to x = 1, in Å | moments at x = 0 and 1, in μB | Bader charges likewise", "nearest_atoms": ["Ti1 | 0.59 0.37 0.65 | -0.04 -0.01 -0.06 | 0.01 0.00 | 1.87 1.87", "N1 | -0.59 -0.37 -0.65 | 0.02 0.08 -0.03 | 0.39 0.00 | -1.61 -1.76", "C1 | -1.18 -0.61 0.51 | -0.03 -0.04 -0.02 | 0.17 0.00 | -1.06 -1.41", "Si1 | -0.96 -0.51 -2.27 | 0.01 0.01 0.03 | 0.04 0.00 | 2.95 2.96", "C2 | 2.20 -0.60 -0.05 | 0.01 0.01 0.00 | 0.01 0.00 | -2.64 -2.68", "C3 | 0.53 2.25 -0.06 | 0.02 0.03 0.00 | 0.01 0.00 | -2.65 -2.68", "C4 | 0.52 0.34 2.70 | -0.01 0.00 -0.01 | 0.00 0.00 | -2.70 -2.72", "Si2 | -1.06 -2.45 0.79 | -0.01 0.03 -0.01 | 0.08 0.00 | 2.86 2.88", "Si3 | -2.71 0.37 0.78 | 0.04 -0.02 0.01 | 0.06 0.00 | 2.87 2.88"]}, "curves_in_HSE06": {"columns": "x | Q in u½Å | the cell's energy in eV above its own minimum, of Ti_Si–N_i(0) | of Ti_Si–N_i(-1). Brackets mark a point that the curve leaves out, as one charge's electrons are changing their state there or before it, and a dash one that wasn't obtained.", "points": ["-2.97 | -2.34 | 2.549 | (4.666)", "-2.08 | -1.64 | 1.367 | 3.138", "-1.31 | -1.03 | 0.579 | 1.911", "-0.61 | -0.48 | 0.132 | 0.986", "0.00 | 0.00 | 0.000 | 0.398", "0.25 | 0.20 | 0.023 | 0.227", "0.50 | 0.39 | 0.094 | 0.103", "0.75 | 0.59 | 0.214 | 0.026", "1.00 | 0.79 | 0.384 | 0.000", "1.58 | 1.25 | (0.836) | 0.147", "2.17 | 1.71 | – | 0.609", "2.76 | 2.17 | – | 1.407", "3.37 | 2.66 | – | 2.606"]}, "host_crystal": {"primitive_cell_Å": ["3.0779 0.0000 0.0000", "-1.5390 2.6655 0.0000", "0.0000 0.0000 10.0772"], "supercell_matrix": [[0, 4, 0], [2, -1, -1], [-5, -2, 0]], "nearest_image_Å": 12.3, "means_over_directions_in_r²SCAN": {"optical_permittivity": 6.64, "static_permittivity": 10.0, "mean_longitudinal_optical_phonon_meV": 121}, "masses_of_one_band_and_valley_in_HSE06": {"electron": {"density_of_states": 0.35, "harmonic_mean": 0.34}, "hole": {"density_of_states": 1.6, "harmonic_mean": 0.68}}}, "notes_on_the_results": {"notes_with_values_in_HSE06_unless_they_name_another_method": ["This Ti_Si–N_i(0) lies 0.24 eV above the lowest that was found at that charge, and so is metastable. The level between the two charges' lowest states is at 1.42 eV from the valence band's edge."]}, "run_times": ["HSE06 relaxation and search for lower electronic states in our DFT code, 4 runs (161 atoms): 29 to 45 s each on one H100.", "HSE06 in our DFT code: both charges' relaxations, the points of both curves, and the searches for lower electronic states (161 atoms): 264 s on one H100.", "HSE06 relaxation of the perfect supercell, and band edges in the primitive cell, in our DFT code (160 atoms): 14 s on one H200.", "HSE06 electron–phonon couplings with the band edges in our DFT code (161 atoms): 157 s on one H100.", "DD-r²SCAN in our DFT code: both charges' relaxations, the points of both curves, and the searches for lower electronic states (161 atoms): 322 s on one H100.", "DD-r²SCAN relaxation of the perfect supercell, and band edges in the primitive cell, in our DFT code (160 atoms): 15 s on one H200.", "HISS in our DFT code: both charges' relaxations, the points of both curves, and the searches for lower electronic states (161 atoms): 398 s on one H100.", "HISS relaxation of the perfect supercell, and band edges in the primitive cell, in our DFT code (160 atoms): 38 s on one H200.", "r²SCAN in our DFT code: both charges' relaxations, the points of both curves, and the searches for lower electronic states (161 atoms): 1,271 s on 32 vCPUs (AMD EPYC 9755).", "r²SCAN relaxation of the perfect supercell, and band edges in the primitive cell, in our DFT code (160 atoms): 17 s on 32 vCPUs (AMD EPYC)."]}